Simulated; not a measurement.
{"formula": "Na2GeOS2", "space_group": "Cmc2_1", "property": "electric field gradients and quadrupole couplings", "method": {"name": "r²SCAN", "program": "dft", "known_error": "In our tests on 74 crystals, 83 quadrupole couplings of various elements lay typically 10% from the measured ones, and within 25% four times in five, though small ones can be far off."}, "notes": ["The gradients are for atoms at rest. Vzz is the tensor's principal value of largest size. A coupling is the size of eQVzz/h, for the isotope's tabulated quadrupole moment Q (Stone, IAEA, INDC(NDS)-0833, 2021).", "The remaining notes are on the crystal's structure and ground state.", "The gap in r²SCAN is typically 20 to 30% too narrow, by our tests."], "values": {"sites": {"Na": {"Vzz_1e21_V_per_m2": -1.07, "asymmetry": 0.63, "Vzz_axis": "along c (towards a neighbouring S)", "isotope": "23Na", "quadrupole_coupling_size_MHz": 2.69, "highest_NQR_line_MHz": 1.43}, "Ge": {"Vzz_1e21_V_per_m2": -9.6, "asymmetry": 0.37, "isotope": "73Ge", "quadrupole_coupling_size_MHz": 45.5, "highest_NQR_line_MHz": 7.49}, "O": {"Vzz_1e21_V_per_m2": 11.4, "asymmetry": 0.8, "isotope": "17O", "quadrupole_coupling_size_MHz": 7.09, "highest_NQR_line_MHz": 1.94}, "S": {"Vzz_1e21_V_per_m2": 16.1, "asymmetry": 0.01, "isotope": "33S", "quadrupole_coupling_size_MHz": 27.0, "highest_NQR_line_MHz": 13.5}}}, "structure": {"cell": {"a": 13.389, "b": 6.821, "c": 5.472}, "sites": [["Na", "8b", 0.1478, 0.1954, 0], ["Ge", "4a", 0, 0.366, 0.4284], ["O", "4a", 0, 0.4026, 0.0933], ["S", "8b", 0.1404, 0.2233, 0.5029]], "relaxed_in": "r²SCAN", "starting_structure": "a calculated one, made by putting other elements into a structure from the Materials Project or the Crystallography Open Database and relaxing it with the learned potential PET-OMat"}, "ground_state": {"method": "r²SCAN", "program": "dft", "energy_above_hull_meV_per_atom": 0, "magnetic_order": "none"}, "run_times": {"this_property": ["r²SCAN single point with electric field gradients (12 atoms, 160 k-points): 34 s on 4 vCPUs (Intel Xeon)."]}}